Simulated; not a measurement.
{"formula": "Ba2HoInSe5", "space_group": "Cmc2_1", "property": "orbital make-up of the electronic states", "method": {"name": "r²SCAN+rVV10, with Löwdin's projections of the states", "program": "our DFT code", "known_error": "In our tests on 61 crystals, our DFT code and VASP agreed within 0.05 eV on a centre and 1 point on a share nine times in ten, but another choice of orbitals often changes a share by 10 to 60% of itself, and typically moves a centre by 0.1 eV, or by 0.3 for an early metal's d and 0.7 for a metal's p."}, "notes": ["Our DFT code projects the states on free atoms' orbitals, made orthogonal by Löwdin's method, and our own script averages over energy, so counts and shares are approximate.", "A shell's centre is the mean energy of the middle 80% of its filled states, over all its element's atoms, and its marks are the means around their 10% and 90% points. Its count includes its share of the bonds, so a formally empty shell has one too.", "Energies are from the valence-band top, and states are counted down to −17 eV. A shell may have gaps between its marks, so its centre is a mean and needn't be a level. Weight in a distant band can pull a mark far out, and the centre too.", "The shares of the highest filled and the lowest empty state are means over any states that are degenerate with them. Those within 0.3 eV can differ, since a flatter band nearby can outweigh that state.", "The rest of the states lies in shells that aren't named, such as most elements' outer s, or in no orbital, as between the atoms. Most metals' empty p shells aren't projected on, so their neighbours' counts and shares take in part of that weight.", "The empty d shell of Ba is projected on for the shares, and not for the counts.", "The d shells of Ba and Ho are wide enough to take in part of the neighbours' states, so their weight in the filled states can be too high.", "These states are calculated without spin–orbit coupling, which would split Ba 5p, In 5p and Se 4p.", "The remaining notes are on the crystal's structure and ground state.", "Ho is calculated as trivalent, with its 4f electrons held in the core, so their moment and levels are left out. Its PAW file is pslibrary's, regenerated with an added f projector that was set by agreement with VASP.", "The gap in r²SCAN+rVV10 is typically 20 to 30% too narrow, by our tests."], "structure": {"cell": {"a": 4.256, "b": 18.779, "c": 13.309}, "sites": [["Ba", "4a", 0, 0.1175, 0], ["Ba", "4a", 0, 0.1329, 0.3686], ["Ho", "4a", 0, 0.2109, 0.6643], ["In", "4a", 0, 0.448, 0.2446], ["Se", "4a", 0, 0.0506, 0.6308], ["Se", "4a", 0, 0.2911, 0.0255], ["Se", "4a", 0, 0.3125, 0.3121], ["Se", "4a", 0, 0.356, 0.6815], ["Se", "4a", 0, 0.495, 0.9161]], "relaxed_in": "r²SCAN+rVV10", "starting_structure": "a calculated one from the Open Quantum Materials Database"}, "values": {"filled_shells": {"Ba 5p": {"electrons_per_atom": 6.0, "centre_eV": -12.17, "lower_mark_eV": -12.8, "upper_mark_eV": -11.1}, "Ho 5d": {"electrons_per_atom": 1.8, "centre_eV": null, "lower_mark_eV": null, "upper_mark_eV": -0.9}, "In 5s": {"electrons_per_atom": 1.0, "centre_eV": -5.94, "lower_mark_eV": -12.5, "upper_mark_eV": -3.8}, "In 5p": {"electrons_per_atom": 1.6, "centre_eV": null, "lower_mark_eV": null, "upper_mark_eV": -1.6}, "Se 4p": {"electrons_per_atom": 4.9, "centre_eV": -1.61, "lower_mark_eV": -3.4, "upper_mark_eV": -0.5}}, "shares_within_0.3_eV_of_the_valence_band_top_percent": {"Se 4p": 92, "Ba 5d": 3, "Ho 5d": 2, "In 5p": 1, "the rest": 2}, "shares_within_0.3_eV_of_the_conduction_band_bottom_percent": {"In 5s": 38, "Se 4p": 29, "In 5p": 8, "Ba 5d": 7, "Ho 5d": 2, "the rest": 16}, "shares_of_the_highest_filled_state_percent": {"Se 4p": 95, "Ba 5d": 1, "Ho 5d": 1, "In 5p": 1, "the rest": 2}, "shares_of_the_lowest_empty_state_percent": {"In 5s": 39, "Se 4p": 24, "In 5p": 8, "Ba 5d": 7, "Ho 5d": 2, "the rest": 20}}, "ground_state": {"method": "r²SCAN+rVV10", "program": "our DFT code", "energy_above_hull_meV_per_atom": 0, "magnetic_order_without_4f_moments": "none"}, "notes_on_the_results": {"notes": ["Part of Ho 5d lies far down, among the s bands, which pull its lower mark down to −11.3 eV, and can pull its centre too, which comes out at −2.81 eV, so neither is given as a value.", "Part of In 5p lies far down, among the s bands, which pull its lower mark down to −12.6 eV, and can pull its centre too, which comes out at −5.19 eV, so neither is given as a value.", "The highest energy at which Ba 5p holds most of the states is −11.93 eV, with no empty range between that and the next filled states."]}, "run_times": {"this_property": ["Our DFT code, r²SCAN+rVV10 single point with density of states, 2 runs (18 atoms, 108 k-points, 980-point k-mesh for the density of states): 3.8 to 4.3 min each on 16 vCPUs (AMD EPYC).", "Of these, the runs added for the analysis of the shells (methods run: r²SCAN+rVV10) used 61 vCPU-minutes.", "Of these, the runs added for the analysis of the band edges (methods run: r²SCAN+rVV10) used 69 vCPU-minutes.", "A calculation may also rest on runs that weren't added for it."]}}